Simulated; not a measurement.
{"formula": "KZn2(BO3)Cl2", "space_group": "R32", "property": "point defect", "of": {"defect": "Cl on O's site"}, "method": {"name": "HSE06 supercell at one k-point, with the atoms held where r²SCAN left them after a search in PBEsol, and corrected for its size", "program": "VASP 6.6.1, with our DFT code for the band gap and the permittivities, and pydefect 0.10.1 for the correction"}, "notes": ["Charges from +1 to −1 were calculated, in a supercell of 54 atoms whose images lie 9.9 Å apart. There, at one mean-value k-point, away from Γ, VASP relaxed twelve defect structures with PBEsol, and then, with r²SCAN, the best at each charge that the defect held. A relaxation stops, often at its first step in the second functional, once it is predicted to gain under 4 meV more in the first or 8 meV in the second, and that gain is counted. One that runs out of steps may have up to 50 meV left. The size correction (after Kumagai and Oba) uses a static permittivity of 4.6 to 5.6 by axis.", "The remaining notes are on the crystal's structure and ground state.", "The gap in r²SCAN is typically 20 to 30% too narrow, by our tests."], "caution": "Some of these results are doubtful; see the notes after them.", "structure": {"cell": {"a": 4.948, "c": 26.383}, "sites": [["K", "3a", 0, 0, 0], ["Zn", "6c", 0, 0, 0.1944], ["B", "3b", 0, 0, 0.5], ["O", "9e", 0.2774, 0, 0.5], ["Cl", "6c", 0, 0, 0.2798]], "relaxed_in": "r²SCAN", "starting_structure": "a calculated one from the Materials Project"}, "values": {"host_band_gap_eV": 5.59, "stable_charges": [1, -1], "transition_levels": [{"charges": "+1/-1", "above_valence_band_eV": 3.95, "below_conduction_band_eV": 1.63}]}, "ground_state": {"method": "r²SCAN", "program": "our DFT code", "energy_above_hull_meV_per_atom": 0, "magnetic_order": "none"}, "notes_on_the_results": {"notes": ["VASP then ran HSE06 on three of the defect's structures and on the perfect cell, with the atoms held. Those are the states that were stable in r²SCAN or might become so, and the hybrid hasn't tested any other charge. The valence-band top is the perfect cell's highest level, moved by r²SCAN's step from its k-point to the true top, and the gap of 5.6 eV is HSE06's by our DFT code.", "As the Fermi level rises through the gap, the defect's charge goes from +1 to −1. (+1/−1) lies 3.95 eV above the valence-band top and 1.63 eV below the conduction-band bottom. It takes more than one electron at once (negative U), and there the charge 0 lies 0.64 eV higher.", "Counting from the valence-band top, the study from r²SCAN's energies, in the same gap, has (+1/−1) at 3.81 eV.", "At a charge of +1, it has 1 B at 1.91 Å and 2 Zn at 2.43 to 2.53 Å, where O had 1 B at 1.37 Å and 2 Zn at 1.95 Å, and lies 0.9 Å off the site. At a charge of −1, it has 1 Zn at 2.24 Å, 1 B at 3.02 Å and 1 K at 3.05 Å, where O had 1 B at 1.37 Å and 2 Zn at 1.95 Å (of which 1 Zn is now 3.41 Å away), and lies 2.5 Å off the site, and one Cl atom has moved 2.0 Å off its site.", "At a charge of −1 it has moved so far that it is really an interstitial beside a vacancy. Only the nearest neighbours are listed, so longer bonds may be left out.", "HSE06 often makes so wide a gap too narrow, by a few tenths of an eV or, in the widest, by over 2 eV, so levels may lie further from one edge or both than is given, and one just inside the true gap may be missed."], "on_the_method": {"known_error": "This sort of defect wasn't checked systematically, but donors' levels deeper than 0.1 eV were 0.3 eV from measured ones on average, and anion vacancies' 0.5 eV."}}, "run_times": {"this_property": ["Our DFT code, r²SCAN single point (9 atoms, 50 k-points): 5 s on 4 vCPUs (AMD EPYC).", "Our DFT code, HSE06 single point with band energies (9 atoms, 32 k-points, bands at 1 k-point): 23 s on 16 vCPUs (AMD EPYC).", "Our DFT code, r²SCAN single point with band energies (9 atoms, 108 k-points, bands at 4 k-points): 5 s on 4 vCPUs (AMD EPYC).", "Our DFT code, r²SCAN DFPT Γ-point phonons, permittivity and Born charges with their ground state (9 atoms, 50 k-points, further k-points of its own for the field's response): 16 s on 16 vCPUs (AMD EPYC).", "pydefect, finite-size charge corrections, 12 runs: 2 to 3 s each on 4 vCPUs, summing to 27 s.", "Its runs, timed or not, include those on the perfect crystal, and the semilocal search for the defect's structures."]}}